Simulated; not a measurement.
{"material": "amorphous Sc₀.₆Al₀.₄O₁.₅ on Si", "family": "amorphous insulators on silicon, germanium and other cubic channels", "design": {"channel": "Si", "host": "Sc", "guest": "Al", "share": 0.4, "nitrogen": 0}, "what": "one periodic stack of amorphous Sc₀.₆Al₀.₄O₁.₅ and Si(001), with two interfaces", "formula": "Al20Sc30O91Si88", "method": "A stack is periodic, with two abrupt interfaces on Si(001), and has no native oxide, interlayer, hydrogen or fixed charge. The insulator has just enough extra anions to take the electrons of the faces' cut bonds. The insulator was melted and quenched between the faces by the learned potential PET-MAD, with every mass set to 25 u, under restraints that keep the channel whole, its back bonds free of anions, the anions apart and the film unpolarised. Then r²SCAN relaxed it for up to about eight steps at one k-point, with the channel's inner planes held, and lined up the two sides by the potentials at their atoms. The insulator's edges are medians over 6 cells of the glass alone, which PET-MAD quenched and r²SCAN relaxed. They are from PBE0 with 1/ε∞ of exact exchange, in one snapshot of PET-MAD's zero-point and 300 K vibrations. The channel's edges are HSE06's at r²SCAN's lattice, with the valence edge raised as spin–orbit coupling raises r²SCAN's. The code is our DFT code, but for the channel's lattice and spin–orbit shift and the glass's ε∞, which are VASP's.", "check_against_measurements": {"summary": "This method failed its check, against internal photoemission from one group on 12 channels and photoemission from seven groups on silicon. Between channels, a change in the insulator's conduction edge over the channel's valence edge was 0.68 eV off (root mean square), where 0.5 was allowed and predicting no change gives 0.70. A change of insulator was 0.69 eV off for electrons, against 0.64, and 0.87 for holes, against 0.92. Without silica, both were about twice as far off as predicting no change. Against internal photoemission, the conduction edges of insulators other than silica lay 0.5 eV too low on silicon, on average, and 0.5 eV too high on germanium. Barriers for holes were 0.7 eV too high on average, and Al₂O₃'s and HfO₂'s on silicon 0.9 to 2.3 eV too high. Nine of the alloy channels weren't compared, SiGe among them. The channel's gap, which the barrier for electrons subtracts, is unchecked, as are the density, the permittivity and the bonds.", "properties": {}}, "caveats": ["The potential feels no long-range field, and it sets where the ions near the interface end up, and so the interface's dipole. Melting eight pairs again in r²SCAN moved their mean barriers by up to 0.7 eV, and the standard errors leave that out.", "A stack has a gap if r²SCAN gives it over 0.3 eV at its one k-point. The others are averaged in, and the mean is unsound if they are the majority.", "By our own rule, a cell is partly crystallised if its cations' strongest Bragg peak is over half a perfect crystal's. Glassy ones have 0.15 to 0.4 of it, and some lie between.", "The hybrid's gaps of these glasses can miss those of real films by about 2 eV either way. Silica's is 9.9 eV against a measured 8.9 (Afanas'ev and Stesmans, 2000)."], "against_photoemission": "This very pair wasn't compared. In the check's Sc₂O₃ on Si, the insulator's conduction edge over the channel's valence edge is 0.33 eV below one group's measured value, and the barrier for holes is 0.51 eV above what follows from that group's gap of the insulator. This design may miss by another amount.", "this_stack": {"electron_barrier_ev": 1.916, "hole_barrier_ev": 3.419, "r2scan_gap_at_one_k_point_ev": 1.135}, "mean_of_all_stacks": {"electron_barrier_ev": 1.591, "hole_barrier_ev": 3.744, "percent_with_a_gap": 100.0}, "partly_crystallised": false, "strongest_bragg_peak_of_the_cations": 0.456, "mean_atom_of_the_channel_faces": {"bonds_to_insulator_anions": 2.0, "bonds_to_insulator_cations": 0.0, "bonds_along_the_face": 0.0, "share_with_under_four_bonds": 0.0}, "largest_force_left_ev_angstrom": 0.455, "quench_ps": 13.8, "structure_from_learned_potential": {"lattice_angstrom": [[10.88, 0.0, 0.0], [0.0, 10.88, 0.0], [0.0, 0.0, 30.784]], "sites_fractional": [["Si", 0.9788, 0.9766, 0.443], ["Si", 0.2754, 0.2713, 0.4484], ["Si", 0.04, 0.5133, 0.4479], ["Si", 0.2244, 0.7403, 0.4432], ["Si", 0.5324, 0.0221, 0.4432], ["Si", 0.7288, 0.2331, 0.4404], ["Si", 0.4769, 0.4856, 0.4479], ["Si", 0.783, 0.76, 0.4368], ["Si", 0.1378, 0.375, 0.4002], ["Si", 0.373, 0.1225, 0.4028], ["Si", 0.118, 0.8727, 0.3969], ["Si", 0.3721, 0.6275, 0.4018], ["Si", 0.6221, 0.3853, 0.4007], ["Si", 0.8816, 0.1282, 0.3997], ["Si", 0.6282, 0.8682, 0.399], ["Si", 0.8917, 0.6133, 0.3988], ["Si", 0.0061, 0.2528, 0.3555], ["Si", 0.2487, 0.0013, 0.3557], ["Si", 0.9994, 0.7471, 0.3523], ["Si", 0.2535, 0.5027, 0.3542], ["Si", 0.4985, 0.2509, 0.3558], ["Si", 0.7528, 0.001, 0.3545], ["Si", 0.4988, 0.7473, 0.3553], ["Si", 0.751, 0.5015, 0.355], ["Si", 0.125, 0.125, 0.3092], ["Si", 0.375, 0.375, 0.3092], ["Si", 0.125, 0.625, 0.3092], ["Si", 0.375, 0.875, 0.3092], ["Si", 0.625, 0.125, 0.3092], ["Si", 0.875, 0.375, 0.3092], ["Si", 0.625, 0.625, 0.3092], ["Si", 0.875, 0.875, 0.3092], ["Si", 0.0, 0.0, 0.2651], ["Si", 0.25, 0.25, 0.2651], ["Si", 0.0, 0.5, 0.2651], ["Si", 0.25, 0.75, 0.2651], ["Si", 0.5, 0.0, 0.2651], ["Si", 0.75, 0.25, 0.2651], ["Si", 0.5, 0.5, 0.2651], ["Si", 0.75, 0.75, 0.2651], ["Si", 0.125, 0.375, 0.2209], ["Si", 0.375, 0.125, 0.2209], ["Si", 0.125, 0.875, 0.2209], ["Si", 0.375, 0.625, 0.2209], ["Si", 0.625, 0.375, 0.2209], ["Si", 0.875, 0.125, 0.2209], ["Si", 0.625, 0.875, 0.2209], ["Si", 0.875, 0.625, 0.2209], ["Si", 0.0, 0.25, 0.1767], ["Si", 0.25, 0.0, 0.1767], ["Si", 0.0, 0.75, 0.1767], ["Si", 0.25, 0.5, 0.1767], ["Si", 0.5, 0.25, 0.1767], ["Si", 0.75, 0.0, 0.1767], ["Si", 0.5, 0.75, 0.1767], ["Si", 0.75, 0.5, 0.1767], ["Si", 0.125, 0.125, 0.1325], ["Si", 0.375, 0.375, 0.1325], ["Si", 0.125, 0.625, 0.1325], ["Si", 0.375, 0.875, 0.1325], ["Si", 0.625, 0.125, 0.1325], ["Si", 0.875, 0.375, 0.1325], ["Si", 0.625, 0.625, 0.1325], ["Si", 0.875, 0.875, 0.1325], ["Si", 0.0035, 0.9966, 0.0863], ["Si", 0.2506, 0.2484, 0.0874], ["Si", 0.0043, 0.4963, 0.0876], ["Si", 0.2486, 0.7516, 0.0885], ["Si", 0.4977, 0.0016, 0.0909], ["Si", 0.7512, 0.2503, 0.0886], ["Si", 0.5042, 0.499, 0.0871], ["Si", 0.7553, 0.7445, 0.0873], ["Si", 0.1262, 0.3684, 0.0414], ["Si", 0.3807, 0.126, 0.0448], ["Si", 0.1313, 0.874, 0.0403], ["Si", 0.3752, 0.6271, 0.0455], ["Si", 0.6354, 0.3783, 0.0423], ["Si", 0.8729, 0.1219, 0.0444], ["Si", 0.6211, 0.8744, 0.0494], ["Si", 0.8861, 0.6219, 0.0418], ["Si", 0.9769, 0.2589, 0.9986], ["Si", 0.2757, 0.9899, 0.9985], ["Si", 0.0285, 0.7259, 0.9956], ["Si", 0.2404, 0.5151, 0.0011], ["Si", 0.5238, 0.2343, 0.0014], ["Si", 0.7189, 0.0162, 0.0056], ["Si", 0.4831, 0.7734, 0.0037], ["Si", 0.7827, 0.4804, 0.9963], ["Sc", 0.7166, 0.4154, 0.829], ["Sc", 0.1122, 0.0841, 0.7753], ["O", 0.7528, 0.9734, 0.7965], ["O", 0.0203, 0.942, 0.7475], ["Al", 0.2218, 0.8859, 0.8572], ["Sc", 0.9084, 0.0624, 0.5848], ["O", 0.2195, 0.1788, 0.6415], ["O", 0.2453, 0.0046, 0.8129], ["O", 0.9437, 0.1528, 0.7971], ["Sc", 0.3555, 0.8708, 0.77], ["O", 0.9934, 0.2355, 0.7171], ["O", 0.7282, 0.2336, 0.493], ["O", 0.8056, 0.5582, 0.8577], ["O", 0.3934, 0.7998, 0.5651], ["O", 0.3117, 0.5178, 0.7816], ["O", 0.1607, 0.7373, 0.5697], ["Sc", 0.4213, 0.4033, 0.7424], ["Sc", 0.5341, 0.4024, 0.5762], ["Sc", 0.0291, 0.5108, 0.6449], ["O", 0.7632, 0.0257, 0.5465], ["O", 0.869, 0.8747, 0.4608], ["O", 0.5711, 0.4941, 0.7906], ["O", 0.2572, 0.9916, 0.7231], ["Sc", 0.4119, 0.8021, 0.9149], ["Al", 0.8605, 0.2613, 0.7633], ["O", 0.5475, 0.0252, 0.4959], ["Al", 0.3454, 0.6778, 0.6894], ["Sc", 0.6118, 0.6533, 0.7504], ["O", 0.3016, 0.5418, 0.6607], ["O", 0.2129, 0.2191, 0.493], ["O", 0.625, 0.1265, 0.992], ["O", 0.9287, 0.872, 0.5759], ["O", 0.74, 0.8111, 0.8869], ["Sc", 0.2929, 0.3534, 0.6373], ["Sc", 0.8424, 0.7057, 0.6846], ["O", 0.5341, 0.721, 0.958], ["O", 0.519, 0.7185, 0.872], ["O", 0.3575, 0.4251, 0.5799], ["O", 0.7089, 0.2338, 0.795], ["O", 0.3804, 0.2538, 0.8588], ["O", 0.8566, 0.0255, 0.8902], ["Sc", 0.6106, 0.1157, 0.7546], ["Sc", 0.325, 0.6118, 0.5972], ["Sc", 0.0402, 0.3815, 0.5524], ["Sc", 0.9441, 0.8632, 0.8949], ["O", 0.1656, 0.2728, 0.7807], ["O", 0.1365, 0.4174, 0.6079], ["O", 0.8768, 0.3993, 0.655], ["O", 0.2669, 0.8203, 0.4847], ["Al", 0.6256, 0.6923, 0.6081], ["O", 0.749, 0.6974, 0.4838], ["O", 0.9796, 0.7737, 0.9498], ["Al", 0.942, 0.543, 0.7512], ["Sc", 0.6737, 0.6343, 0.9015], ["O", 0.4701, 0.2245, 0.7454], ["O", 0.5803, 0.2041, 0.5693], ["Sc", 0.1934, 0.5808, 0.9109], ["Sc", 0.8008, 0.8504, 0.5299], ["O", 0.488, 0.7384, 0.7913], ["O", 0.7441, 0.9437, 0.9616], ["O", 0.2987, 0.4769, 0.9539], ["Sc", 0.3666, 0.1349, 0.6893], ["O", 0.471, 0.7741, 0.7108], ["O", 0.0369, 0.5113, 0.886], ["O", 0.1285, 0.632, 0.4594], ["O", 0.0275, 0.1857, 0.5578], ["O", 0.6054, 0.027, 0.8718], ["Al", 0.9582, 0.6024, 0.8449], ["Al", 0.2562, 0.8411, 0.5399], ["O", 0.7313, 0.7304, 0.7927], ["O", 0.104, 0.9373, 0.6359], ["O", 0.3117, 0.7666, 0.6439], ["O", 0.0363, 0.0182, 0.4889], ["Al", 0.1253, 0.335, 0.7289], ["O", 0.5733, 0.8328, 0.6321], ["O", 0.678, 0.7369, 0.557], ["Al", 0.4171, 0.8601, 0.6162], ["O", 0.4765, 0.2844, 0.9559], ["O", 0.8873, 0.3733, 0.9783], ["O", 0.2339, 0.7232, 0.7307], ["O", 0.1337, 0.616, 0.9818], ["O", 0.3787, 0.8788, 0.983], ["O", 0.4608, 0.2568, 0.6508], ["O", 0.4988, 0.9892, 0.7902], ["Al", 0.6467, 0.1262, 0.5249], ["O", 0.3058, 0.4903, 0.869], ["O", 0.2237, 0.0649, 0.9575], ["Sc", 0.8035, 0.1198, 0.8374], ["Al", 0.1989, 0.6392, 0.781], ["Sc", 0.8796, 0.8367, 0.7807], ["Al", 0.8806, 0.2462, 0.6749], ["Sc", 0.451, 0.5831, 0.83], ["O", 0.0537, 0.5722, 0.7975], ["O", 0.1014, 0.9696, 0.8867], ["O", 0.5685, 0.476, 0.8771], ["O", 0.507, 0.5898, 0.6011], ["O", 0.6639, 0.3674, 0.6264], ["O", 0.8707, 0.4161, 0.7812], ["O", 0.0067, 0.7038, 0.6474], ["O", 0.6293, 0.1267, 0.4271], ["Sc", 0.2248, 0.3357, 0.838], ["Sc", 0.6132, 0.1806, 0.6323], ["O", 0.2735, 0.3228, 0.7059], ["O", 0.8294, 0.1405, 0.6356], ["O", 0.5317, 0.5462, 0.4925], ["O", 0.7549, 0.2552, 0.7132], ["O", 0.0121, 0.4439, 0.4929], ["Sc", 0.4345, 0.0769, 0.8455], ["Al", 0.7839, 0.4697, 0.6036], ["O", 0.9309, 0.4937, 0.5831], ["O", 0.5663, 0.0391, 0.6924], ["O", 0.7343, 0.5449, 0.9535], ["O", 0.6954, 0.4863, 0.5541], ["Al", 0.1194, 0.1101, 0.9168], ["Al", 0.7141, 0.9616, 0.9069], ["Sc", 0.1251, 0.8685, 0.7028], ["O", 0.0108, 0.1972, 0.9514], ["O", 0.3631, 0.9477, 0.8813], ["Al", 0.222, 0.039, 0.6147], ["O", 0.3747, 0.0063, 0.6312], ["O", 0.5341, 0.5102, 0.7075], ["O", 0.7188, 0.8165, 0.7079], ["O", 0.7421, 0.608, 0.6361], ["Al", 0.0534, 0.8036, 0.6049], ["O", 0.9549, 0.71, 0.737], ["O", 0.2409, 0.7507, 0.8999], ["Al", 0.5826, 0.8772, 0.6878], ["Sc", 0.4321, 0.3832, 0.9058], ["Sc", 0.9569, 0.3408, 0.9039], ["O", 0.965, 0.767, 0.8404], ["Al", 0.1306, 0.1082, 0.521], ["O", 0.2431, 0.7673, 0.8141], ["Al", 0.6583, 0.6087, 0.5196], ["Sc", 0.6913, 0.4347, 0.689], ["O", 0.8189, 0.2945, 0.8705], ["O", 0.3801, 0.375, 0.4629], ["Sc", 0.6223, 0.8494, 0.8245], ["O", 0.0552, 0.4772, 0.7145], ["O", 0.7856, 0.5619, 0.7219], ["O", 0.118, 0.2453, 0.8819], ["O", 0.2103, 0.0007, 0.5563]]}, "structure_after_r2scan": {"lattice_angstrom": [[10.88, 0.0, 0.0], [0.0, 10.88, 0.0], [0.0, 0.0, 30.784]], "sites_fractional": [["Si", 0.977, 0.9809, 0.4403], ["Si", 0.2729, 0.2728, 0.4463], ["Si", 0.0374, 0.5165, 0.4461], ["Si", 0.2222, 0.742, 0.4417], ["Si", 0.5332, 0.0244, 0.44], ["Si", 0.7279, 0.236, 0.4366], ["Si", 0.4751, 0.4854, 0.4467], ["Si", 0.7808, 0.7666, 0.4335], ["Si", 0.1358, 0.3777, 0.3994], ["Si", 0.3707, 0.1233, 0.402], ["Si", 0.117, 0.8743, 0.3958], ["Si", 0.3719, 0.6299, 0.4018], ["Si", 0.6211, 0.3892, 0.3993], ["Si", 0.8818, 0.1318, 0.3977], ["Si", 0.6267, 0.8707, 0.3964], ["Si", 0.8907, 0.6166, 0.3983], ["Si", 0.0074, 0.2548, 0.3542], ["Si", 0.2487, 0.0016, 0.3548], ["Si", 0.9998, 0.7475, 0.3515], ["Si", 0.2541, 0.5038, 0.3539], ["Si", 0.4981, 0.2513, 0.3553], ["Si", 0.7533, 0.0028, 0.3534], ["Si", 0.4981, 0.7467, 0.3542], ["Si", 0.7517, 0.5037, 0.3542], ["Si", 0.125, 0.125, 0.3092], ["Si", 0.375, 0.375, 0.3092], ["Si", 0.125, 0.625, 0.3092], ["Si", 0.375, 0.875, 0.3092], ["Si", 0.625, 0.125, 0.3092], ["Si", 0.875, 0.375, 0.3092], ["Si", 0.625, 0.625, 0.3092], ["Si", 0.875, 0.875, 0.3092], ["Si", 0.0, 0.0, 0.2651], ["Si", 0.25, 0.25, 0.2651], ["Si", 0.0, 0.5, 0.2651], ["Si", 0.25, 0.75, 0.2651], ["Si", 0.5, 0.0, 0.2651], ["Si", 0.75, 0.25, 0.2651], ["Si", 0.5, 0.5, 0.2651], ["Si", 0.75, 0.75, 0.2651], ["Si", 0.125, 0.375, 0.2209], ["Si", 0.375, 0.125, 0.2209], ["Si", 0.125, 0.875, 0.2209], ["Si", 0.375, 0.625, 0.2209], ["Si", 0.625, 0.375, 0.2209], ["Si", 0.875, 0.125, 0.2209], ["Si", 0.625, 0.875, 0.2209], ["Si", 0.875, 0.625, 0.2209], ["Si", 0.0, 0.25, 0.1767], ["Si", 0.25, 0.0, 0.1767], ["Si", 0.0, 0.75, 0.1767], ["Si", 0.25, 0.5, 0.1767], ["Si", 0.5, 0.25, 0.1767], ["Si", 0.75, 0.0, 0.1767], ["Si", 0.5, 0.75, 0.1767], ["Si", 0.75, 0.5, 0.1767], ["Si", 0.125, 0.125, 0.1325], ["Si", 0.375, 0.375, 0.1325], ["Si", 0.125, 0.625, 0.1325], ["Si", 0.375, 0.875, 0.1325], ["Si", 0.625, 0.125, 0.1325], ["Si", 0.875, 0.375, 0.1325], ["Si", 0.625, 0.625, 0.1325], ["Si", 0.875, 0.875, 0.1325], ["Si", 0.0013, 0.9988, 0.0864], ["Si", 0.2498, 0.2488, 0.0872], ["Si", 0.0018, 0.4972, 0.0881], ["Si", 0.248, 0.7533, 0.0878], ["Si", 0.497, 0.0019, 0.0897], ["Si", 0.7472, 0.2527, 0.0884], ["Si", 0.5025, 0.5004, 0.0862], ["Si", 0.751, 0.7473, 0.0872], ["Si", 0.1222, 0.3687, 0.0416], ["Si", 0.3788, 0.1274, 0.0435], ["Si", 0.1275, 0.8765, 0.0398], ["Si", 0.3743, 0.6295, 0.0433], ["Si", 0.6295, 0.3762, 0.0405], ["Si", 0.8676, 0.1232, 0.0444], ["Si", 0.6183, 0.8746, 0.0463], ["Si", 0.8793, 0.6211, 0.0432], ["Si", 0.9686, 0.2635, 0.9994], ["Si", 0.2696, 0.9951, 0.9975], ["Si", 0.0215, 0.7242, 0.9986], ["Si", 0.2342, 0.5158, 0.0015], ["Si", 0.5214, 0.2305, 0.998], ["Si", 0.7191, 0.0169, 0.003], ["Si", 0.4759, 0.7788, 0.9997], ["Si", 0.7752, 0.4842, 0.9963], ["Sc", 0.6892, 0.4316, 0.8335], ["Sc", 0.0713, 0.0898, 0.7648], ["O", 0.7052, 0.9906, 0.7931], ["O", 0.9775, 0.9579, 0.7312], ["Al", 0.1537, 0.8616, 0.857], ["Sc", 0.9016, 0.0705, 0.5848], ["O", 0.2156, 0.1878, 0.6387], ["O", 0.1515, 0.9666, 0.8056], ["O", 0.9037, 0.1659, 0.786], ["Sc", 0.3033, 0.8842, 0.7771], ["O", 0.0013, 0.2361, 0.7055], ["O", 0.7269, 0.2393, 0.4891], ["O", 0.7865, 0.5741, 0.857], ["O", 0.3844, 0.8099, 0.5639], ["O", 0.2772, 0.5132, 0.7799], ["O", 0.1533, 0.7458, 0.5677], ["Sc", 0.3974, 0.3967, 0.7454], ["Sc", 0.5253, 0.425, 0.5648], ["Sc", 0.0271, 0.517, 0.6436], ["O", 0.7539, 0.04, 0.5467], ["O", 0.8644, 0.8821, 0.4577], ["O", 0.5344, 0.5066, 0.7948], ["O", 0.2292, 0.9969, 0.7224], ["Sc", 0.3911, 0.8289, 0.91], ["Al", 0.806, 0.2815, 0.763], ["O", 0.5513, 0.0272, 0.4926], ["Al", 0.3306, 0.6836, 0.6879], ["Sc", 0.5829, 0.6403, 0.7515], ["O", 0.282, 0.5542, 0.6564], ["O", 0.2087, 0.223, 0.4908], ["O", 0.6221, 0.1221, 0.9857], ["O", 0.9173, 0.8797, 0.5724], ["O", 0.721, 0.8112, 0.886], ["Sc", 0.2905, 0.3598, 0.6358], ["Sc", 0.8305, 0.7104, 0.6795], ["O", 0.5228, 0.7342, 0.9521], ["O", 0.4934, 0.7289, 0.8685], ["O", 0.3498, 0.4379, 0.5777], ["O", 0.6695, 0.245, 0.7952], ["O", 0.3536, 0.2611, 0.8591], ["O", 0.817, 0.0293, 0.8833], ["Sc", 0.5673, 0.1041, 0.7603], ["Sc", 0.3155, 0.6238, 0.5947], ["Sc", 0.0321, 0.3889, 0.5515], ["Sc", 0.9144, 0.8682, 0.9033], ["O", 0.1427, 0.2748, 0.7788], ["O", 0.1265, 0.4131, 0.6075], ["O", 0.8638, 0.4145, 0.651], ["O", 0.2632, 0.8227, 0.4831], ["Al", 0.6139, 0.7078, 0.6039], ["O", 0.7385, 0.7086, 0.4802], ["O", 0.9659, 0.7667, 0.9532], ["Al", 0.9124, 0.5539, 0.7507], ["Sc", 0.6469, 0.6418, 0.9044], ["O", 0.4344, 0.2179, 0.7453], ["O", 0.5664, 0.2256, 0.561], ["Sc", 0.1719, 0.5853, 0.9125], ["Sc", 0.7888, 0.8663, 0.5263], ["O", 0.4573, 0.7507, 0.7869], ["O", 0.7575, 0.9456, 0.9589], ["O", 0.2853, 0.4775, 0.953], ["Sc", 0.3562, 0.1343, 0.688], ["O", 0.4818, 0.7398, 0.7033], ["O", 0.0202, 0.503, 0.8851], ["O", 0.1289, 0.6323, 0.4582], ["O", 0.0183, 0.1914, 0.5558], ["O", 0.5511, 0.0015, 0.8837], ["Al", 0.9443, 0.6095, 0.8481], ["Al", 0.2487, 0.8502, 0.5378], ["O", 0.7027, 0.7472, 0.7864], ["O", 0.091, 0.9493, 0.631], ["O", 0.3038, 0.7804, 0.644], ["O", 0.0321, 0.0229, 0.4864], ["Al", 0.1098, 0.343, 0.7266], ["O", 0.5643, 0.8456, 0.6301], ["O", 0.667, 0.7526, 0.5529], ["Al", 0.4078, 0.871, 0.6147], ["O", 0.4688, 0.2817, 0.9529], ["O", 0.8798, 0.377, 0.9773], ["O", 0.2178, 0.7304, 0.7296], ["O", 0.1255, 0.6151, 0.9833], ["O", 0.3729, 0.8868, 0.9801], ["O", 0.4588, 0.2554, 0.6514], ["O", 0.452, 0.9998, 0.7982], ["Al", 0.6415, 0.1368, 0.5211], ["O", 0.2815, 0.4963, 0.8685], ["O", 0.222, 0.0693, 0.9551], ["Sc", 0.7857, 0.1345, 0.8338], ["Al", 0.1687, 0.6361, 0.7774], ["Sc", 0.8213, 0.8686, 0.7587], ["Al", 0.8739, 0.2606, 0.6721], ["Sc", 0.4031, 0.6059, 0.8286], ["O", 0.0206, 0.5826, 0.7965], ["O", 0.0666, 0.9718, 0.8933], ["O", 0.5522, 0.4822, 0.881], ["O", 0.4987, 0.6033, 0.5948], ["O", 0.6498, 0.3859, 0.6193], ["O", 0.8309, 0.4323, 0.7798], ["O", 0.9997, 0.7161, 0.6459], ["O", 0.6287, 0.1296, 0.4233], ["Sc", 0.1983, 0.3423, 0.8372], ["Sc", 0.6084, 0.2044, 0.6226], ["O", 0.2585, 0.3401, 0.7035], ["O", 0.8126, 0.1607, 0.6314], ["O", 0.5268, 0.5405, 0.4936], ["O", 0.7452, 0.2754, 0.7091], ["O", 0.0063, 0.4484, 0.4912], ["Sc", 0.4082, 0.0822, 0.8549], ["Al", 0.7796, 0.486, 0.6003], ["O", 0.9305, 0.5106, 0.5818], ["O", 0.5248, 0.0183, 0.7027], ["O", 0.7246, 0.5513, 0.954], ["O", 0.699, 0.503, 0.55], ["Al", 0.1055, 0.1121, 0.9179], ["Al", 0.6887, 0.9589, 0.9076], ["Sc", 0.1053, 0.875, 0.6971], ["O", 0.001, 0.1991, 0.9523], ["O", 0.3047, 0.9466, 0.8697], ["Al", 0.2132, 0.0498, 0.6116], ["O", 0.365, 0.0166, 0.6284], ["O", 0.5151, 0.491, 0.7094], ["O", 0.7264, 0.8483, 0.7011], ["O", 0.7299, 0.6232, 0.6313], ["Al", 0.042, 0.8119, 0.6013], ["O", 0.9273, 0.7194, 0.7349], ["O", 0.227, 0.7517, 0.9032], ["Al", 0.5704, 0.8704, 0.6876], ["Sc", 0.4103, 0.3909, 0.9064], ["Sc", 0.9406, 0.3399, 0.9045], ["O", 0.9941, 0.7645, 0.8567], ["Al", 0.1221, 0.1156, 0.5188], ["O", 0.2269, 0.7423, 0.8165], ["Al", 0.653, 0.6219, 0.5165], ["Sc", 0.6709, 0.4427, 0.6836], ["O", 0.8023, 0.3026, 0.8678], ["O", 0.38, 0.3739, 0.4612], ["Sc", 0.5885, 0.8476, 0.8233], ["O", 0.0322, 0.4864, 0.7152], ["O", 0.758, 0.5736, 0.7175], ["O", 0.0955, 0.243, 0.8805], ["O", 0.2034, 0.0092, 0.5536]]}, "definitions": "The barrier for holes is the channel's valence edge less the insulator's, and that for electrons is the insulator's conduction edge less the channel's. By our own rule, the glass's valence edge passes over one filled level for every 20 anions, which in oxides usually puts it 0.2 to 0.7 eV under the highest, and with nitrogen can put it further. Its conduction edge passes over up to as many empty levels that are spread over fewer than ten atoms.", "run_times": ["r²SCAN and HSE06 on the channel's crystal in our DFT code (8 atoms): 26 s on 16 vCPUs (Intel Xeon).", "melt, quench and vibrations of the glass with PET-MAD, 6 runs (115 atoms): 2,468 to 2,528 s each on 4 vCPUs (AMD EPYC).", "r²SCAN relaxation of the glass in our DFT code, 6 runs (115 atoms): 87 to 407 s each on 16 vCPUs (AMD EPYC, Intel Xeon).", "levels of the glass in our DFT code, once with HSE06 and twice with dielectric-dependent PBE0, 6 runs (115 atoms): 326 to 812 s each on 16 vCPUs (AMD EPYC, Intel Xeon).", "melt and quench of the insulator on the channel with PET-MAD, 10 runs (229 atoms): 673 to 4,716 s each on 16 vCPUs (AMD EPYC, Intel Xeon).", "r²SCAN relaxation of the stack in our DFT code, 10 runs (229 atoms): 93 to 217 s each on 16 vCPUs (AMD EPYC)."]}